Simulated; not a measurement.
{"material": "amorphous SiO₂/largely crystalline HfO₂ with an oxide layer of 50% Gd and 50% La, at 10.9×10¹⁴ cations/cm²", "family": "thinner and thicker dipole layers between amorphous silica and largely crystalline hafnia", "design": {"dopant": "Gd", "codopant": "La", "share": 50, "cations": 12}, "added_cations_1e14_per_cm2": {"Gd": 5.44, "La": 5.44}, "method": "Learned potentials made this structure. NEP89 quenched the two films, and PET-MAD relaxed them, and then, with every mass set to 25 u, melted the middle of the stack at 5000 K, held it at 3200 K for 4.5 ps, cooled it to 1400 K in 9 ps and then to 100 K, and relaxed it. r²SCAN in VASP at 420 eV (PAW, Γ point, dipole correction) then relaxed it for up to 12 steps, towards 0.12 eV/Å. Atoms tagged 0 stayed where the potentials put them, and those tagged 2 moved as one body. A threshold shift is the vacuum step of a blank, which is the same stack with a layer of HfO₂, less this stack's. The learned potential is poor for open 4f shells, so it melted Y in place of Gd, and only the DFT relaxation tells the two apart. There Gd is trivalent, with its 4f electrons held in the core, so their levels are left out of the gap. Our DFT code has no PAW file of Eu, Gd or Yb with 4f in the core, so VASP calculated these cells. The undoped ones are our DFT code's. The blank's layer has as many cations as this one. What HSE06 adds to the blank is taken from a blank with eight. No cell was tested for whether bonds still join the silica to the hafnia.", "check_against_measurements": "At this dose the method failed its check. With La, Al and Y, mean shifts from the blank were 0.37 V off, where predicting no shift gives 0.29, though the three came out in the measured order. From the stack with no layer, which wasn't the check's zero, they were 0.20 V off. The measured values were interpolated or scaled from other doses, and the other elements and quantities are unchecked at this one. Measured with Gd alone, in other stacks: about −0.35 V from a cap of unknown dose, though +0.11 V without the gate's silicon overlayer (Caraveo-Frescas et al., Applied Physics Letters, 2012). Measured with La alone, in other stacks: −55 mV for each 10¹⁴/cm² (Suarez-Segovia et al., IEEE Electron Device Letters), and −0.35 V from a cap of unknown dose (Sato et al., VLSI Symposium 2008).", "limits": "There is no silicon channel, gate metal or fixed charge, and the layer was put at the interface by hand. The potentials have no explicit long-range electrostatics. PET-MAD's energies favour large dipoles more than r²SCAN's do, so it probably exaggerates differences between layers. The slab's free faces can set its gap. The melt's height is fixed by an assumed volume for each oxide, which the added thickness mostly repeats.", "note": "This is one small glass. Its step scatters from glass to glass by 0.6 to 1.2 V, depending on the layer, so only the mean of many is a prediction. A state's shares are of its weight inside VASP's PAW spheres, and another division would give other shares.", "zero_of_the_shifts": "The blank only adds HfO₂ to HfO₂, which should shift nothing, yet its vacuum step lies 0.41 ± 0.05 V from that of the stack with no layer, for an unknown cause. So the zero of these shifts is unsure by about that much, and those from the blank were mostly more negative than the measured ones.", "threshold_shift_of_all_cells_V": {"mean": -0.717, "standard_error": 0.077, "cells": 127, "mean_from_the_stack_with_no_layer": -0.307}, "r2SCAN": {"vacuum_step_hafnia_less_silica_eV": -1.059, "slab_gap_eV": 3.299, "highest_filled_state_shares": {"O": 0.88, "Si": 0.0, "Hf": 0.03, "Gd": 0.08, "La": 0.02}, "lowest_empty_state_shares": {"O": 0.2, "Si": 0.0, "Hf": 0.78, "Gd": 0.0, "La": 0.01}, "threshold_shift_V": -0.917, "largest_force_left_eV_per_angstrom": 0.428, "dopants": {"Gd": {"effective_coordination_number": 5.31, "oxygen_bond_angstrom": 2.311, "share_of_its_oxygens_on_Si": 0.44, "share_of_its_oxygens_on_Hf": 0.37}, "La": {"effective_coordination_number": 5.79, "oxygen_bond_angstrom": 2.438, "share_of_its_oxygens_on_Si": 0.31, "share_of_its_oxygens_on_Hf": 0.5}}, "Si_O_Si_bridges": 43, "oxygens_on_one_Si": 10, "O_O_bonds": 0}, "structure_from_the_learned_potentials": {"cell_angstrom": [10.5, 10.5, 31.0], "elements": "O O Si O Si O O O O O Si Si O O O O O O O Si O O Si O O O O O Si O O O O Si O Si O Si O O Si O O O Si O O O Si O Si Si Si Si Si O O O O O O O O O Si Si Si Si O Si O Si Hf O O O Hf Hf O O O O O O Hf Hf O O O O O O O O O O O O O O O Hf Hf O O Hf Hf O O Hf Hf O O O Hf O O Hf Hf Hf O Hf O O O O O Hf O O Hf Hf O Hf O O O O Hf Hf O O Hf Hf O Gd O O O La La O O O O Gd La O Gd O O Gd Gd La La O Gd O O O La O O O", "tags": "000100110111100000111011001101010000010101100100101111111100111110000000112212212121222121111221222222112111122221221122112121122211211112121112111111111111111111111111111111", "positions_angstrom": [[3.497, 2.172, 6.444], [4.709, 10.22, 8.771], [0.591, 2.062, 8.806], [7.513, 2.593, 9.508], [2.102, 1.363, 6.454], [1.678, 7.81, 5.346], [7.036, 5.01, 16.62], [3.639, 4.453, 12.2], [9.574, 1.588, 8.462], [8.6, 0.418, 10.7], [6.888, 4.002, 9.898], [8.742, 6.015, 11.35], [5.584, 3.754, 10.822], [1.025, 2.388, 5.789], [9.637, 4.157, 6.537], [4.038, 8.484, 5.998], [7.383, 0.137, 8.413], [5.687, 0.768, 6.604], [4.385, 6.796, 11.211], [3.951, 3.832, 10.711], [10.175, 6.0, 10.508], [10.448, 8.305, 9.079], [4.632, 1.104, 9.826], [7.87, 4.733, 10.93], [1.365, 6.654, 7.727], [8.922, 6.267, 8.158], [8.228, 7.352, 10.483], [2.286, 7.531, 9.961], [2.509, 8.99, 6.104], [0.626, 5.725, 18.014], [2.26, 10.498, 5.579], [1.708, 1.067, 12.399], [4.19, 7.248, 8.375], [8.236, 1.189, 9.281], [9.948, 6.637, 5.812], [6.011, 10.142, 7.746], [7.526, 5.428, 6.118], [3.634, 6.623, 9.772], [5.747, 3.474, 6.519], [5.151, 6.362, 13.694], [4.978, 2.168, 7.059], [8.908, 6.089, 12.915], [2.684, 2.086, 14.603], [4.911, 2.234, 8.702], [9.001, 5.64, 6.666], [0.148, 7.923, 14.739], [5.216, 6.1, 6.479], [1.629, 1.094, 8.003], [1.464, 3.173, 14.77], [0.963, 3.523, 8.166], [3.931, 6.055, 12.643], [9.474, 7.068, 9.434], [2.55, 0.678, 13.741], [0.605, 2.202, 12.068], [10.494, 9.508, 14.5], [3.481, 4.976, 9.629], [0.504, 2.596, 15.931], [0.912, 3.448, 13.173], [6.573, 4.87, 8.572], [2.074, 9.091, 7.657], [7.312, 0.482, 13.107], [5.605, 0.803, 11.012], [0.666, 2.332, 10.438], [1.548, 10.145, 14.508], [8.74, 0.476, 12.343], [6.244, 4.941, 6.965], [4.938, 7.596, 7.007], [1.471, 7.997, 8.652], [6.199, 8.6, 7.279], [1.042, 6.544, 6.128], [1.518, 5.007, 5.844], [0.704, 3.779, 6.564], [9.883, 9.01, 21.515], [1.008, 2.496, 21.575], [6.349, 6.45, 23.838], [9.849, 3.927, 23.648], [6.371, 3.777, 21.44], [8.099, 5.335, 24.13], [8.095, 9.214, 25.584], [8.046, 10.217, 21.955], [6.349, 3.926, 23.647], [8.249, 2.497, 21.394], [2.849, 6.45, 23.84], [5.998, 10.4, 20.477], [4.598, 5.336, 24.13], [1.097, 0.087, 24.116], [8.102, 6.775, 25.65], [2.446, 7.64, 19.747], [9.848, 1.207, 23.83], [0.351, 2.362, 18.869], [1.008, 7.672, 21.861], [9.483, 5.246, 15.416], [4.635, 5.005, 21.895], [4.596, 9.215, 25.588], [4.599, 6.774, 25.654], [1.085, 5.037, 22.014], [6.346, 9.178, 23.635], [4.597, 3.961, 25.6], [9.849, 6.452, 23.828], [4.596, 1.519, 25.645], [9.849, 9.181, 23.633], [6.349, 7.925, 25.221], [9.013, 4.956, 17.272], [4.862, 7.721, 17.666], [2.849, 9.176, 23.634], [8.175, 6.406, 20.168], [9.859, 3.664, 21.589], [9.807, 0.147, 20.239], [4.566, 8.14, 21.656], [1.098, 5.335, 24.129], [9.849, 7.923, 25.216], [1.099, 3.961, 25.601], [1.098, 1.519, 25.647], [1.978, 4.623, 15.29], [2.849, 7.924, 25.221], [2.848, 1.202, 23.829], [7.098, 7.64, 15.302], [4.567, 1.323, 19.927], [9.849, 2.668, 25.228], [6.348, 2.668, 25.227], [6.604, 4.986, 19.782], [0.976, 6.265, 20.282], [8.097, 3.961, 25.603], [8.45, 6.747, 18.072], [2.847, 3.926, 23.645], [4.605, 1.535, 17.955], [9.967, 7.726, 19.875], [4.597, 0.086, 24.115], [1.094, 6.774, 25.651], [6.348, 1.202, 23.832], [7.832, 0.85, 20.149], [1.218, 0.943, 20.007], [8.098, 1.519, 25.649], [2.671, 8.776, 21.45], [9.749, 5.0, 20.074], [4.608, 2.478, 21.655], [1.171, 10.238, 21.908], [1.097, 9.214, 25.587], [2.83, 3.663, 21.512], [8.098, 0.089, 24.115], [6.632, 7.75, 19.783], [8.022, 5.04, 22.002], [6.479, 8.751, 21.544], [2.848, 2.668, 25.225], [3.144, 10.321, 20.16], [9.753, 1.255, 17.297], [2.814, 2.393, 19.823], [1.171, 10.352, 18.179], [8.231, 7.691, 21.78], [3.818, 6.323, 15.914], [0.312, 8.134, 17.429], [2.389, 7.949, 16.54], [9.673, 9.827, 13.092], [2.568, 4.956, 19.963], [3.51, 2.249, 10.611], [0.478, 5.992, 13.937], [4.568, 6.39, 19.57], [7.961, 0.068, 18.295], [7.288, 5.42, 14.512], [6.37, 3.527, 14.034], [4.08, 0.244, 13.538], [6.9, 8.468, 17.338], [6.139, 3.375, 17.732], [3.564, 9.8, 17.252], [6.015, 9.009, 13.964], [8.412, 3.058, 17.67], [5.604, 1.969, 12.918], [9.768, 10.033, 15.852], [4.228, 4.739, 17.632], [2.6, 6.57, 13.373], [2.01, 3.748, 17.896], [9.597, 1.854, 12.532], [6.372, 2.394, 19.768], [5.506, 9.737, 15.982]]}, "structure_after_r2SCAN": {"cell_angstrom": [10.5, 10.5, 31.0], "elements": "O O Si O Si O O O O O Si Si O O O O O O O Si O O Si O O O O O Si O O O O Si O Si O Si O O Si O O O Si O O O Si O Si Si Si Si Si O O O O O O O O O Si Si Si Si O Si O Si Hf O O O Hf Hf O O O O O O Hf Hf O O O O O O O O O O O O O O O Hf Hf O O Hf Hf O O Hf Hf O O O Hf O O Hf Hf Hf O Hf O O O O O Hf O O Hf Hf O Hf O O O O Hf Hf O O Hf Hf O Gd O O O La La O O O O Gd La O Gd O O Gd Gd La La O Gd O O O La O O O", "tags": "000100110111100000111011001101010000010101100100101111111100111110000000112212212121222121111221222222112111122221221122112121122211211112121112111111111111111111111111111111", "positions_angstrom": [[3.497, 2.172, 6.444], [4.709, 10.22, 8.771], [0.591, 2.062, 8.806], [7.494, 2.572, 9.54], [2.102, 1.363, 6.454], [1.678, 7.81, 5.346], [7.311, 4.748, 16.42], [3.477, 4.341, 12.046], [9.574, 1.588, 8.462], [8.604, 0.346, 10.638], [6.829, 3.974, 9.894], [8.889, 5.838, 11.296], [5.487, 3.762, 10.745], [1.025, 2.388, 5.789], [9.637, 4.157, 6.537], [4.038, 8.484, 5.998], [7.383, 0.137, 8.413], [5.687, 0.768, 6.604], [4.43, 6.677, 11.116], [3.864, 3.736, 10.58], [10.247, 5.821, 10.35], [10.448, 8.305, 9.079], [4.591, 1.093, 9.821], [7.794, 4.7, 10.953], [1.365, 6.654, 7.727], [8.922, 6.267, 8.158], [8.37, 7.272, 10.591], [2.288, 7.498, 9.95], [2.509, 8.99, 6.104], [0.908, 5.408, 17.635], [2.26, 10.498, 5.579], [1.698, 0.616, 12.061], [4.19, 7.248, 8.375], [8.236, 1.189, 9.281], [9.948, 6.637, 5.812], [6.011, 10.142, 7.746], [7.526, 5.428, 6.118], [3.608, 6.554, 9.715], [5.747, 3.474, 6.519], [5.393, 5.866, 13.409], [4.978, 2.168, 7.059], [9.208, 5.727, 12.832], [3.008, 1.584, 14.094], [4.911, 2.234, 8.702], [9.001, 5.64, 6.666], [0.19, 7.548, 14.428], [5.216, 6.1, 6.479], [1.629, 1.094, 8.003], [1.85, 2.72, 14.481], [0.963, 3.523, 8.166], [4.037, 5.84, 12.502], [9.528, 7.021, 9.434], [2.566, 0.118, 13.352], [0.664, 1.867, 11.971], [10.463, 9.116, 14.217], [3.412, 4.921, 9.514], [0.951, 2.095, 15.646], [1.131, 3.061, 13.01], [6.573, 4.87, 8.572], [2.074, 9.091, 7.657], [7.353, 0.185, 13.031], [5.524, 0.862, 11.064], [0.625, 2.284, 10.413], [1.477, 9.818, 14.236], [8.766, 0.237, 12.261], [6.244, 4.941, 6.965], [4.938, 7.596, 7.007], [1.471, 7.997, 8.652], [6.199, 8.6, 7.279], [1.042, 6.544, 6.128], [1.518, 5.007, 5.844], [0.704, 3.779, 6.564], [10.077, 8.68, 21.02], [1.244, 2.144, 21.179], [6.551, 6.086, 23.31], [10.051, 3.563, 23.12], [6.601, 3.432, 20.928], [8.301, 4.97, 23.602], [8.297, 8.85, 25.056], [8.242, 9.89, 21.444], [6.551, 3.561, 23.118], [8.431, 2.183, 20.884], [3.05, 6.085, 23.311], [6.164, 10.106, 20.043], [4.8, 4.971, 23.602], [1.299, -0.277, 23.588], [8.304, 6.411, 25.122], [2.649, 7.298, 19.267], [10.05, 0.842, 23.302], [0.474, 2.112, 18.601], [1.223, 7.34, 21.384], [9.776, 4.761, 15.251], [4.836, 4.66, 21.41], [4.798, 8.851, 25.059], [4.801, 6.41, 25.125], [1.221, 4.69, 21.488], [6.548, 8.814, 23.106], [4.799, 3.597, 25.071], [10.051, 6.088, 23.3], [4.798, 1.155, 25.116], [10.051, 8.817, 23.104], [6.551, 7.56, 24.692], [9.247, 4.561, 17.103], [5.064, 7.485, 17.264], [3.05, 8.811, 23.105], [8.378, 6.106, 19.744], [10.087, 3.301, 21.029], [9.977, -0.183, 19.719], [4.773, 7.787, 21.136], [1.299, 4.971, 23.6], [10.051, 7.558, 24.687], [1.301, 3.597, 25.072], [1.3, 1.154, 25.118], [2.408, 4.144, 14.998], [3.05, 7.56, 24.693], [3.05, 0.838, 23.3], [7.258, 7.213, 14.886], [4.766, 1.011, 19.433], [10.05, 2.304, 24.7], [6.55, 2.304, 24.698], [6.842, 4.733, 19.416], [1.201, 5.929, 19.804], [8.299, 3.597, 25.074], [8.731, 6.477, 17.649], [3.049, 3.561, 23.117], [4.668, 1.133, 17.453], [10.189, 7.388, 19.446], [4.799, -0.278, 23.586], [1.296, 6.41, 25.122], [6.55, 0.838, 23.304], [7.991, 0.545, 19.679], [1.408, 0.621, 19.598], [8.3, 1.155, 25.12], [2.878, 8.43, 20.946], [9.895, 4.652, 19.495], [4.82, 2.153, 21.153], [1.348, 9.89, 21.397], [1.299, 8.85, 25.058], [3.054, 3.305, 21.041], [8.3, -0.276, 23.587], [6.872, 7.456, 19.297], [8.292, 4.691, 21.511], [6.67, 8.435, 21.04], [3.05, 2.304, 24.696], [3.357, 10.006, 19.724], [9.97, 0.893, 16.946], [3.002, 2.043, 19.376], [1.384, 10.081, 17.764], [8.42, 7.382, 21.324], [4.104, 6.022, 15.632], [0.483, 7.756, 17.061], [2.545, 7.593, 16.13], [9.65, 9.465, 12.82], [2.796, 4.624, 19.536], [3.38, 2.169, 10.456], [0.763, 5.584, 13.825], [4.815, 6.024, 19.158], [8.047, -0.253, 17.852], [7.516, 5.035, 14.326], [6.278, 2.972, 14.538], [4.01, -0.517, 13.162], [7.155, 8.178, 16.917], [6.32, 2.849, 16.903], [3.714, 9.445, 16.838], [6.142, 8.52, 13.502], [8.614, 2.646, 17.208], [5.493, 1.424, 13.248], [9.711, 9.59, 15.569], [4.482, 4.374, 17.257], [2.858, 6.472, 13.383], [2.271, 3.397, 17.514], [9.692, 1.549, 12.577], [6.54, 2.07, 19.229], [5.706, 9.443, 15.423]]}, "run_times": ["melt and quench of 2 cells with the learned potential PET-MAD, 64 runs (174 atoms): 2,532 to 4,941 s each on 4 vCPUs (AMD EPYC, Intel Xeon).", "r²SCAN relaxation in VASP, 127 runs (174 atoms): 2,236 to 8,205 s each on 16 vCPUs (AMD EPYC, Intel Xeon).", "HSE06 single point in VASP, 4 runs (174 atoms): 1,864 to 2,504 s each on 16 vCPUs (AMD EPYC, Intel Xeon)."]}